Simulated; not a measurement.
{"formula": "C22H27Cl2NPb", "space_group": "C2", "property": "effective masses", "method": {"name": "r²SCAN+rVV10 without spin–orbit coupling or phonons, as the bare bands' conductivity masses, averaged over each edge's carriers at 300 K", "program": "The DFT code and BoltzTraP2 26.3.1"}, "notes": ["A carrier's mass is the harmonic mean over directions.", "The distance to the next band is the least at one k-point, among the states within 0.1 eV of the edge.", "Spin–orbit coupling on its heavy atoms can change the masses markedly.", "Coordinates of k are in the reciprocal axes of the conventional cell.", "The remaining notes are on the crystal's structure and ground state.", "Without spin–orbit coupling, the gap in r²SCAN+rVV10 of a halide of Tl or Pb is typically about 10% too narrow."], "caution": "Some of these results are doubtful; see the notes after them.", "values": {"electron_mass_mₑ": 3.6, "electron_masses_by_direction_mₑ": {"at 13° from c": 3.3, "at 13° from the normal to the bc plane": 3.7, "along b": 3.9}, "electron_density_of_states_mass_mₑ": 4.2, "effective_density_of_conduction_states_at_300_K_per_cm3": 2.2e+20, "conduction_bottom_at": "zone-boundary point k = (1, 0, 0)", "distance_to_the_next_conduction_band_eV": 0.03, "hole_mass_mₑ": 8.2, "hole_masses_by_direction_mₑ": {"at 21° from [101]": 6.3, "along b": 9.7, "at 5° from [10−1]": 9.8}, "hole_density_of_states_mass_mₑ": 11, "effective_density_of_valence_states_at_300_K_per_cm3": 9.2e+20, "valence_top_at": "near k = (0.17, 0.01, 0.26)", "distance_to_the_next_valence_band_eV": 0.0}, "structure": {"cell": {"a": 14.528, "b": 9.571, "c": 10.268, "beta": 132.03}, "sites": [["N", "2a", 0, 0.0035, 0], ["H", "2b", 0, 0.0463, 0.5], ["H", "4c", -0.0007, 0.157, 0.1469], ["H", "4c", 0.0363, 0.4642, 0.8461], ["H", "4c", 0.0427, 0.8496, 0.901], ["H", "4c", 0.1136, 0.0229, 0.2728], ["H", "4c", 0.1336, 0.1573, 0.1725], ["H", "4c", 0.1235, 0.5422, 0.1411], ["H", "4c", 0.1383, 0.8481, 0.1342], ["H", "4c", 0.1399, 0.2742, 0.8212], ["H", "4c", 0.1575, 0.4336, 0.5206], ["H", "4c", 0.1619, 0.1774, 0.5305], ["H", "4c", 0.1588, 0.9814, 0.0331], ["H", "4c", 0.1702, 0.6647, 0.9125], ["H", "4c", 0.1916, 0.9274, 0.5939], ["Pb", "2b", 0, 0.6836, 0.5], ["C", "2b", 0, 0.1595, 0.5], ["C", "2b", 0, 0.4507, 0.5], ["C", "4c", 0.0666, 0.0922, 0.1601], ["C", "4c", 0.0892, 0.3778, 0.5137], ["C", "4c", 0.0901, 0.2322, 0.5158], ["C", "4c", 0.0921, 0.9136, 0.0184], ["C", "4c", 0.1193, 0.4154, 0.9633], ["C", "4c", 0.1674, 0.7904, 0.7357], ["C", "4c", 0.1679, 0.4593, 0.1281], ["C", "4c", 0.1774, 0.3087, 0.9493], ["C", "4c", 0.2157, 0.7463, 0.9002], ["C", "4c", 0.2262, 0.8959, 0.7214], ["Cl", "4c", 0.1097, 0.6932, 0.3632]], "relaxed_in": "r²SCAN+rVV10", "starting_structure": "a measured one from the Crystallography Open Database"}, "ground_state": {"method": "r²SCAN+rVV10", "program": "dft", "energy_above_hull_meV_per_atom": 192, "magnetic_order": "none"}, "notes_on_the_results": {"notes": ["The valence band comes within 0.02 eV of its top at the zone-boundary point k = (0.5, 0.5, −0.5) too.", "HSE06 puts the valence top near k = (0.09, 0, 0.22), so the holes' masses may differ from these."], "on_the_method": {"known_error": "We have no test on crystals of molecules or on bands as narrow as its electrons' and holes', whose masses depend strongly on the functional, and whose real carriers often hop as small polarons."}}, "run_times": {"this_property": ["r²SCAN+rVV10 single point with band energies, 6 runs (53 atoms, 24 k-points): from 9 s (bands at 1 k-point) to 2.1 min (bands at 110 k-points) on 16 vCPUs, summing to 6.2 min.", "BoltzTraP2, band interpolation and Boltzmann transport (53 atoms, 11 bands, 326 irreducible k-points): 5 s on 4 vCPUs (Intel Xeon).", "Together these used 99 vCPU-minutes."]}}